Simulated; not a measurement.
{"formula": "CaO", "space_group": "Fm-3m", "property": "an insulator's quasiparticle gap, as photoemission measures it", "method": {"name": "G₀W₀, starting from the crystal as relaxed in r²SCAN", "program": "dft", "settings": {"start": "HSE06"}, "as_run": ["G₀W₀ from HSE06, by the DFT code, on the structure that r²SCAN relaxed in the DFT code, with the screening's full dependence on frequency and without spin–orbit coupling or phonons."], "by_quantity": ["band gap, least direct gap: G₀W₀ from HSE06"], "in_general": "One step of many-body perturbation theory corrects a starting functional's band edges for screened exchange and correlation. Excitons, phonons and spin–orbit coupling, which usually lower absorption edges, are left out. Started from r²SCAN it averaged 0.1 eV above 24 simple solids' measured gaps, and started from HSE06 0.3, scattering by 0.2. From r²SCAN, shallow filled d levels left gaps too narrow, by 1.4 eV in CuCl and 0.5 in ZnO, probably partly because our basis is incomplete. The DFT code calculates the quasiparticle levels. Our own scripts extrapolate them in plane waves and k-points, interpolate the corrections onto the crystal's denser bands, and for heavy atoms may estimate spin–orbit coupling from its effect in r²SCAN."}, "notes": ["G₀W₀ from HSE06, by the DFT code, on the structure that r²SCAN relaxed in the DFT code, with the screening's full dependence on frequency and without spin–orbit coupling or phonons."], "structure": {"cell": {"a": 4.795}, "sites": [["Ca", "4a", 0, 0, 0], ["O", "4b", 0.5, 0.5, 0.5]], "relaxed_in": "r²SCAN", "starting_structure": "a measured one from the Crystallography Open Database"}, "values": {"band_gap_by_G₀W₀_from_HSE06_in_eV": 6.88, "least_direct_gap_by_G₀W₀_from_HSE06_in_eV": 7.34, "excess_of_the_least_direct_gap_over_the_band_gap_by_G₀W₀_from_HSE06_in_eV": 0.46}, "notes_on_the_results": {"notes": ["Band gap by G₀W₀: 6.88 eV, indirect, from Γ to X. The least direct gap is 7.34 eV, at X.", "In HSE06, G₀W₀'s two edge states lie 5.31 eV apart. With bare exact exchange in place of HSE06's exchange and correlation they would lie 14.4 eV apart, so screening takes back 7.5 eV. The quasiparticles' weights Z are 0.79 at the top and 0.86 at the bottom.", "Convergence: 216 k-points, with the screening and the empty bands cut off at 100 eV, give an unconverged 6.43 eV. Extrapolating the mesh, from 64 and 216 points, changes that by 0.00 eV. Extrapolating the basis, by runs with harder PAW files and cutoffs of up to 600 eV on a coarser mesh, from r²SCAN, changes it by +0.45 eV. The numerical error is about ±0.06 eV, mostly from the basis."], "on_the_method": {"caveats": ["The numerical error is about ±0.06 eV, mostly from the basis."], "uncertainty_of_the_calculation": {"band gap": "0.06 eV"}}}, "run_times": {"this_calculation": ["G₀W₀@HSE06 quasiparticle energies with their ground state, 2 runs (2 atoms, 71 bands, 100 eV screening cutoff): 20 s (4×4×4 k-mesh) and 65 s (6×6×6 k-mesh) on 4 vCPUs (Intel Xeon).", "G₀W₀@r²SCAN quasiparticle energies with their ground state, 4 runs (2 atoms, 16 k-points): from 1 s (71 bands, 100 eV screening cutoff) to 34 s (928 bands, 600 eV screening cutoff) on 4 vCPUs (Intel Xeon), summing to 70 s.", "r²SCAN single point with band energies (2 atoms, 7×7×7 k-mesh, bands at 13 k-points): 2 s on 4 vCPUs (Intel Xeon).", "Together these used 10 vCPU-minutes."]}}